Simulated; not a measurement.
{"formula": "Cs3SrSn2Br9", "space_group": "P-3m1", "property": "electric field gradients and quadrupole couplings", "method": {"name": "r²SCAN+rVV10", "program": "dft", "known_error": "In our tests on 74 crystals, 83 quadrupole couplings of various elements lay typically 10% from the measured ones, and within 25% four times in five, though small ones can be far off."}, "notes": ["The gradients are for atoms at rest. Vzz is the tensor's principal value of largest size. A coupling is the size of eQVzz/h, for the isotope's tabulated quadrupole moment Q (Stone, IAEA, INDC(NDS)-0833, 2021). A site's number counts its element's sites in the structure's order.", "Spin–orbit coupling is left out, which can move the gradients at and beside Sn. In our tests it moved some heavy elements' by next to nothing, and Bi's in Bi₂Se₃ by over half.", "The remaining notes are on the crystal's structure and ground state.", "The gap of a halide in r²SCAN+rVV10 is typically 25 to 35% too narrow, by our tests.", "With spin–orbit coupling a gap in r²SCAN+rVV10 is usually too narrow, so it needn't be nearer the real one than the gap without."], "structure": {"cell": {"a": 8.253, "c": 10.11}, "sites": [["Cs", "1a", 0, 0, 0], ["Cs", "2d", "1/3", "2/3", 0.3311], ["Sr", "1b", 0, 0, 0.5], ["Sn", "2d", "1/3", "2/3", 0.8376], ["Br", "3e", 0.5, 0, 0], ["Br", "6i", 0.1686, 0.8314, 0.6692]], "relaxed_in": "r²SCAN+rVV10", "starting_structure": "a calculated one from the Alexandria database"}, "values": {"sites": {"Cs1": {"Vzz_1e21_V_per_m2": 0.059, "asymmetry": 0.0, "isotope": "133Cs", "quadrupole_coupling_size_MHz": 0.0049, "highest_NQR_line_MHz": 0.001}, "Cs2": {"Vzz_1e21_V_per_m2": -0.019, "asymmetry": 0.0, "isotope": "133Cs", "quadrupole_coupling_size_MHz": 0.0016, "highest_NQR_line_MHz": 0.0003}, "Sr": {"Vzz_1e21_V_per_m2": -0.051, "asymmetry": 0.0, "isotope": "87Sr", "quadrupole_coupling_size_MHz": 0.377, "highest_NQR_line_MHz": 0.063}, "Sn": {"Vzz_1e21_V_per_m2": 0.192, "asymmetry": 0.0}, "Br1": {"Vzz_1e21_V_per_m2": 21.8, "asymmetry": 0.0, "Vzz_axis": "towards a neighbouring Sn", "isotope": "79Br", "quadrupole_coupling_size_MHz": 163, "highest_NQR_line_MHz": 81.3}, "Br2": {"Vzz_1e21_V_per_m2": 12.4, "asymmetry": 0.0, "Vzz_axis": "along its bonds to Sn and Sr", "isotope": "79Br", "quadrupole_coupling_size_MHz": 92.3, "highest_NQR_line_MHz": 46.1}}}, "ground_state": {"method": "r²SCAN+rVV10", "program": "dft", "energy_above_hull_meV_per_atom": 34, "magnetic_order": "none"}, "notes_on_the_results": {"notes": ["By Löwdin's projections, Br1's p orbital along the axis of Vzz holds 1.63 electrons, and the two across it 1.89 each on average; Br2's p orbital along the axis of Vzz holds 1.71 electrons, and the two across it 1.86 each on average. These counts move charge from anions to cations, so they compare only between sites with like neighbours, and to about 0.03 electron. In our tests such counts followed large changes of a gradient, but not always those of about 10%."]}, "run_times": {"this_property": ["r²SCAN+rVV10 single point with electric field gradients (15 atoms, 100 k-points): 16 s on 16 vCPUs (Intel Xeon).", "r²SCAN+rVV10 single point (15 atoms, 100 k-points): 17 s on 16 vCPUs (Intel Xeon).", "Together these used 8.8 vCPU-minutes."]}}